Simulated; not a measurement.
{"formula": "V2Ni3Pd4", "space_group": "C2/m", "property": "Bader charges", "method": {"name": "r²SCAN, with Bader's analysis of the density", "program": "our DFT code", "known_error": "In our tests on over 100 crystals, our DFT code's and VASP's mean charges of an element differed by 0.01 e in the median, and by about 0.3 e at most, in perchlorates, where our DFT code's match a calculation with all the electrons."}, "notes": ["Sites are numbered by element in the order of the structure's list, and are given only where an element's atoms differ by 0.05 e or more.", "A Bader charge is not an oxidation state: in a salt it's usually smaller, and in an alloy it also counts how the atoms share the space.", "Our own script averages the atoms' charges, and gives any maximum of the density on a bond between two like atoms of a non-metal or metalloid to those atoms.", "Electrons between the atoms, as in an electride, count as an atom's unless the density has a maximum there."], "caution": "The crystal's structure or ground state is in some doubt; see the notes after the results.", "values": {"mean_charges_e": {"V": 1.24, "Ni": -0.12, "Pd": -0.53}, "charges_of_unlike_sites_e": {"Ni1": -0.06, "Ni2": -0.14}, "mean_basin_volumes_Å3": {"V": 9.6, "Ni": 11.7, "Pd": 15.6}}, "structure": {"cell": {"a": 8.4, "b": 3.726, "c": 7.858, "beta": 108.24}, "sites": [["V", "4i", 0.326, 0, 0.7646], ["Ni", "2a", 0, 0, 0], ["Ni", "4i", 0.3292, 0, 0.4477], ["Pd", "4i", 0.0087, 0, 0.3347], ["Pd", "4i", 0.3351, 0, 0.1109]], "relaxed_in": "r²SCAN", "starting_structure": "a calculated one from the Alexandria database"}, "ground_state": {"method": "r²SCAN", "program": "our DFT code", "energy_above_hull_meV_per_atom": 72, "magnetic_order": "antiferromagnetic"}, "notes_on_the_results": {"notes": ["The remaining notes are on the crystal's structure and ground state.", "Only some starts reach its moments, and DFT often gives such a metal moments that the real one lacks, so this one's may not be real."]}, "run_times": {"this_property": ["Our DFT code, r²SCAN single point with Bader charges (18 atoms, 400 k-points, spin-polarised): 3.0 min on 16 vCPUs (AMD EPYC)."]}}